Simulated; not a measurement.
{"material": "Si₀.₇₅Ge₀.₂₅/Si₀.₅Ge₀.₅ on Si₀.₅Ge₀.₅(001)", "family": "junctions of silicon, germanium and tin", "design": {"substrate": "Si0.5Ge0.5", "face": "001", "first": "Si0.75Ge0.25", "second": "Si0.5Ge0.5"}, "junction": "Si₀.₇₅Ge₀.₂₅/Si₀.₅Ge₀.₅ on Si₀.₅Ge₀.₅(001)", "substrate": "Si0.5Ge0.5", "face": "001", "method": "VASP. Each layer is strained to the substrate's lattice and relaxed in r²SCAN+rVV10. Its band edges are HSE06's, plus the shift that spin–orbit coupling gives the valence edge in r²SCAN. A superlattice of the two, relaxed in r²SCAN, lines them up. An alloy's conduction edge is the centre of its lowest unfolded valley. Its valence edge comes from the centre of its cell's three top levels, split again by the standard three-band formula, with its parents' calculated splitting under this strain and the cell's own strength of spin–orbit coupling.", "check_against_measurements": {"summary": "Against 19 measured junctions on (001), the barrier for holes missed by 0.10 eV on average, which passed narrowly. Most were measured by only one laboratory each, 17 have pure silicon as one side, and only three differ in tin, by up to 10%. The four barriers for electrons all join silicon to alloys with at most 35% germanium, so those in germanium-rich or tin alloys are unchecked, as are junctions of germanium with its tin alloys, the (110) face and the gaps.", "properties": {"barrier for holes": {"bar": "met", "least_change_taken_as_resolved": "0.2 eV"}, "barrier for electrons": {"bar": "missed, with only four measured junctions against the six needed, though those were 0.05 eV off on average", "least_change_taken_as_resolved": "0.2 eV"}}}, "limits": "The atoms are at rest and the interfaces abrupt. Each layer is taken as coherent and uniform, whether or not it could be grown so. This method's gaps are mostly too small, by up to about 0.3 eV in cubic III–V compounds, 0.5 in cubic II–VI ones and 0.9 in ZnO, so it can close a narrow gap that is really open. Against the centre of the top levels in cells of 256 atoms, in r²SCAN without spin–orbit coupling, an alloy's valence edge was mostly within 0.04 eV, but up to 0.12 too low in alloys of very unlike anions, whose highest, partly localised level lay up to 0.18 above it. The small cell also mixes the valleys, so the conduction edge can lie 0.3 eV above the cell's lowest level, and is then uncertain by about 0.1.", "definition": "A barrier is the step in energy that a carrier meets in passing from the first layer into the second, as the mean of the superlattice's two interfaces. For electrons it is the second layer's conduction edge less the first's, and for holes the first layer's valence edge less the second's.", "barriers_eV": {"HSE06": {"electrons": 0.241, "holes": -0.099}, "HSE06 with spin–orbit coupling": {"electrons": 0.241, "holes": -0.142}}, "alignment_as_calculated": "of type II, with electrons in the first layer and holes in the second, whose edges lie 0.73 eV apart, though its smaller barrier is near enough to zero for the method's error to change the type", "first_layer": {"material": "Si0.75Ge0.25", "cell": "one special quasirandom structure of 32 atoms", "unstrained_a_by_Vegards_law_A": 5.486, "mean_strain_in_plane_percent": 1.0, "strain_along_growth_axis_percent": -0.95, "mean_tensile_stress_in_plane_GPa": 1.9, "mean_bond_lengths_A": {"Ge–Ge": 2.44, "Si–Ge": 2.4, "Si–Si": 2.368}, "band_gap_eV": {"HSE06": 0.885, "HSE06 with spin–orbit coupling": 0.869}, "HSE06_valleys_above_conduction_edge_eV": {"Δ": [0.2, 0.2, 0.0], "X": [0.28, 0.31, 0.13], "L": [0.81, 0.82, 0.81, 0.82], "Γ": [2.16]}, "splitting_of_top_two_valence_bands_from_its_parents_under_this_strain_eV": 0.106, "small_cells_own_highest_level_above_the_valence_edge_eV": 0.004, "structure_before_relaxing": {"cell_A": [[7.836, 0.0, 0.0], [0.0, 7.836, 0.0], [0.0, 0.0, 10.87]], "symbols": ["Si", "Si", "Si", "Ge", "Ge", "Si", "Si", "Si", "Si", "Si", "Si", "Si", "Ge", "Si", "Ge", "Si", "Si", "Si", "Si", "Si", "Ge", "Si", "Si", "Si", "Si", "Ge", "Ge", "Si", "Si", "Ge", "Si", "Si"], "positions_A": [[0.0, 0.0, 0.679], [1.959, 0.0, 2.038], [1.959, 1.959, 3.397], [0.0, 1.959, 4.755], [0.0, 0.0, 6.114], [1.959, 0.0, 7.473], [1.959, 1.959, 8.832], [0.0, 1.959, 10.19], [0.0, 3.918, 0.679], [1.959, 3.918, 2.038], [1.959, 5.877, 3.397], [0.0, 5.877, 4.755], [0.0, 3.918, 6.114], [1.959, 3.918, 7.473], [1.959, 5.877, 8.832], [0.0, 5.877, 10.19], [3.918, 0.0, 0.679], [5.877, 0.0, 2.038], [5.877, 1.959, 3.397], [3.918, 1.959, 4.755], [3.918, 0.0, 6.114], [5.877, 0.0, 7.473], [5.877, 1.959, 8.832], [3.918, 1.959, 10.19], [3.918, 3.918, 0.679], [5.877, 3.918, 2.038], [5.877, 5.877, 3.397], [3.918, 5.877, 4.755], [3.918, 3.918, 6.114], [5.877, 3.918, 7.473], [5.877, 5.877, 8.832], [3.918, 5.877, 10.19]]}, "structure_after_relaxing": {"cell_A": [[7.836, 0.0, 0.0], [0.0, 7.836, 0.0], [0.0, 0.0, 10.867]], "symbols": ["Si", "Si", "Si", "Ge", "Ge", "Si", "Si", "Si", "Si", "Si", "Si", "Si", "Ge", "Si", "Ge", "Si", "Si", "Si", "Si", "Si", "Ge", "Si", "Si", "Si", "Si", "Ge", "Ge", "Si", "Si", "Ge", "Si", "Si"], "positions_A": [[0.004, 0.008, 0.685], [1.966, -0.003, 2.027], [1.987, 1.958, 3.353], [0.003, 1.95, 4.707], [0.004, -0.02, 6.142], [1.964, 0.024, 7.502], [1.963, 1.958, 8.839], [0.01, 1.956, 10.188], [0.024, 3.912, 0.658], [1.963, 3.921, 2.02], [1.963, 5.878, 3.375], [0.032, 5.884, 4.736], [0.026, 3.935, 6.112], [1.987, 3.894, 7.48], [1.968, 5.877, 8.846], [-0.016, 5.881, 10.214], [3.914, 0.004, 0.68], [5.869, 0.024, 2.014], [5.848, 1.938, 3.38], [3.913, 1.976, 4.729], [3.913, 0.007, 6.12], [5.872, -0.003, 7.518], [5.874, 1.939, 8.864], [3.909, 1.952, 10.193], [3.895, 3.916, 0.653], [5.874, 3.892, 2.006], [5.873, 5.899, 3.404], [3.886, 5.861, 4.756], [3.893, 3.911, 6.092], [5.847, 3.922, 7.496], [5.871, 5.898, 8.872], [3.936, 5.885, 10.219]]}}, "second_layer": {"material": "Si0.5Ge0.5", "cell": "one special quasirandom structure of 32 atoms", "unstrained_a_by_Vegards_law_A": 5.541, "mean_strain_in_plane_percent": 0.0, "strain_along_growth_axis_percent": -0.26, "mean_tensile_stress_in_plane_GPa": 0.2, "mean_bond_lengths_A": {"Ge–Ge": 2.439, "Si–Ge": 2.396, "Si–Si": 2.359}, "band_gap_eV": {"HSE06": 1.027, "HSE06 with spin–orbit coupling": 0.968}, "HSE06_valleys_above_conduction_edge_eV": {"Δ": [0.06, 0.06, 0.0], "X": [0.2, 0.2, 0.13], "L": [0.46, 0.46, 0.46, 0.46], "Γ": [1.49]}, "splitting_of_top_two_valence_bands_from_its_parents_under_this_strain_eV": 0.0, "small_cells_own_highest_level_above_the_valence_edge_eV": 0.003, "structure_before_relaxing": {"cell_A": [[7.836, 0.0, 0.0], [0.0, 7.836, 0.0], [0.0, 0.0, 11.082]], "symbols": ["Ge", "Si", "Ge", "Ge", "Ge", "Ge", "Si", "Ge", "Si", "Si", "Si", "Ge", "Si", "Ge", "Ge", "Ge", "Ge", "Si", "Si", "Si", "Ge", "Ge", "Ge", "Si", "Si", "Si", "Ge", "Si", "Si", "Ge", "Si", "Si"], "positions_A": [[0.0, 0.0, 0.693], [1.959, 0.0, 2.078], [1.959, 1.959, 3.463], [0.0, 1.959, 4.848], [0.0, 0.0, 6.234], [1.959, 0.0, 7.619], [1.959, 1.959, 9.004], [0.0, 1.959, 10.389], [0.0, 3.918, 0.693], [1.959, 3.918, 2.078], [1.959, 5.877, 3.463], [0.0, 5.877, 4.848], [0.0, 3.918, 6.234], [1.959, 3.918, 7.619], [1.959, 5.877, 9.004], [0.0, 5.877, 10.389], [3.918, 0.0, 0.693], [5.877, 0.0, 2.078], [5.877, 1.959, 3.463], [3.918, 1.959, 4.848], [3.918, 0.0, 6.234], [5.877, 0.0, 7.619], [5.877, 1.959, 9.004], [3.918, 1.959, 10.389], [3.918, 3.918, 0.693], [5.877, 3.918, 2.078], [5.877, 5.877, 3.463], [3.918, 5.877, 4.848], [3.918, 3.918, 6.234], [5.877, 3.918, 7.619], [5.877, 5.877, 9.004], [3.918, 5.877, 10.389]]}, "structure_after_relaxing": {"cell_A": [[7.836, 0.0, 0.0], [0.0, 7.836, 0.0], [0.0, 0.0, 11.053]], "symbols": ["Ge", "Si", "Ge", "Ge", "Ge", "Ge", "Si", "Ge", "Si", "Si", "Si", "Ge", "Si", "Ge", "Ge", "Ge", "Ge", "Si", "Si", "Si", "Ge", "Ge", "Ge", "Si", "Si", "Si", "Ge", "Si", "Si", "Ge", "Si", "Si"], "positions_A": [[0.0, -0.0, 0.748], [1.976, -0.028, 2.099], [1.989, 1.974, 3.428], [-0.031, 1.99, 4.814], [-0.0, 0.0, 6.221], [1.977, 0.031, 7.628], [1.989, 1.977, 9.006], [0.031, 1.989, 10.385], [0.0, 3.918, 0.743], [1.973, 3.946, 2.046], [1.99, 5.862, 3.428], [0.031, 5.846, 4.814], [-0.0, 3.918, 6.218], [1.974, 3.888, 7.569], [1.989, 5.86, 9.006], [-0.031, 5.847, 10.385], [3.918, 0.0, 0.689], [5.86, 0.028, 2.099], [5.847, 1.974, 3.428], [3.946, 1.989, 4.813], [3.918, -0.0, 6.162], [5.859, -0.031, 7.628], [5.848, 1.976, 9.006], [3.89, 1.989, 10.383], [3.918, 3.918, 0.689], [5.863, 3.89, 2.046], [5.847, 5.862, 3.428], [3.89, 5.847, 4.813], [3.918, 3.918, 6.164], [5.862, 3.948, 7.569], [5.847, 5.859, 9.006], [3.946, 5.847, 10.383]]}}, "superlattice_before_relaxing": {"cell_A": [[7.836, 0.0, 0.0], [0.0, 7.836, 0.0], [0.0, 0.0, 32.88]], "symbols": ["Si", "Si", "Si", "Ge", "Ge", "Si", "Si", "Si", "Si", "Si", "Si", "Si", "Ge", "Si", "Ge", "Si", "Si", "Si", "Si", "Si", "Ge", "Si", "Si", "Si", "Si", "Ge", "Ge", "Si", "Si", "Ge", "Si", "Si", "Si", "Si", "Si", "Ge", "Si", "Si", "Si", "Si", "Si", "Si", "Si", "Si", "Si", "Ge", "Ge", "Si", "Ge", "Si", "Ge", "Ge", "Ge", "Ge", "Si", "Ge", "Si", "Si", "Si", "Ge", "Si", "Ge", "Ge", "Ge", "Ge", "Si", "Si", "Si", "Ge", "Ge", "Ge", "Si", "Si", "Si", "Ge", "Si", "Si", "Ge", "Si", "Si", "Ge", "Si", "Ge", "Ge", "Si", "Si", "Si", "Ge", "Ge", "Si", "Si", "Si", "Si", "Si", "Ge", "Si"], "positions_A": [[0.004, 0.008, 0.685], [1.966, 7.834, 2.027], [1.987, 1.958, 3.353], [0.003, 1.95, 4.707], [0.004, 7.816, 6.142], [1.964, 0.024, 7.502], [1.963, 1.958, 8.839], [0.01, 1.956, 10.188], [0.024, 3.912, 0.658], [1.963, 3.921, 2.02], [1.963, 5.878, 3.375], [0.032, 5.884, 4.736], [0.026, 3.935, 6.112], [1.987, 3.894, 7.48], [1.968, 5.877, 8.846], [7.82, 5.881, 10.214], [3.914, 0.004, 0.68], [5.869, 0.024, 2.014], [5.848, 1.938, 3.38], [3.913, 1.976, 4.729], [3.913, 0.007, 6.12], [5.872, 7.833, 7.518], [5.874, 1.939, 8.864], [3.909, 1.952, 10.193], [3.895, 3.916, 0.653], [5.874, 3.892, 2.006], [5.873, 5.899, 3.404], [3.886, 5.861, 4.756], [3.893, 3.911, 6.092], [5.847, 3.922, 7.496], [5.871, 5.898, 8.872], [3.936, 5.885, 10.219], [0.004, 0.008, 11.552], [1.966, 7.834, 12.894], [1.987, 1.958, 14.22], [0.003, 1.95, 15.574], [0.024, 3.912, 11.526], [1.963, 3.921, 12.887], [1.963, 5.878, 14.243], [0.032, 5.884, 15.603], [3.914, 0.004, 11.547], [5.869, 0.024, 12.881], [5.848, 1.938, 14.247], [3.913, 1.976, 15.596], [3.895, 3.916, 11.521], [5.874, 3.892, 12.873], [5.873, 5.899, 14.271], [3.886, 5.861, 15.623], [0.0, 7.836, 17.049], [1.976, 7.808, 18.4], [1.989, 1.974, 19.729], [7.806, 1.99, 21.116], [7.836, 0.0, 22.522], [1.977, 0.031, 23.929], [1.989, 1.977, 25.307], [0.031, 1.989, 26.686], [0.0, 3.918, 17.044], [1.973, 3.946, 18.347], [1.99, 5.862, 19.729], [0.031, 5.846, 21.116], [0.0, 3.918, 22.519], [1.974, 3.888, 23.87], [1.989, 5.86, 25.308], [7.805, 5.847, 26.686], [3.918, 0.0, 16.99], [5.86, 0.028, 18.4], [5.847, 1.974, 19.729], [3.946, 1.989, 21.114], [3.918, 0.0, 22.463], [5.859, 7.806, 23.929], [5.848, 1.976, 25.308], [3.89, 1.989, 26.684], [3.918, 3.918, 16.99], [5.863, 3.89, 18.347], [5.847, 5.862, 19.729], [3.89, 5.847, 21.114], [3.918, 3.918, 22.465], [5.862, 3.948, 23.87], [5.847, 5.859, 25.307], [3.946, 5.847, 26.684], [0.0, 7.836, 28.102], [1.976, 7.808, 29.453], [1.989, 1.974, 30.782], [7.806, 1.99, 32.168], [0.0, 3.918, 28.096], [1.973, 3.946, 29.4], [1.99, 5.862, 30.782], [0.031, 5.846, 32.168], [3.918, 0.0, 28.043], [5.86, 0.028, 29.453], [5.847, 1.974, 30.782], [3.946, 1.989, 32.167], [3.918, 3.918, 28.043], [5.863, 3.89, 29.4], [5.847, 5.862, 30.782], [3.89, 5.847, 32.167]]}, "superlattice_after_relaxing": {"cell_A": [[7.836, 0.0, 0.0], [0.0, 7.836, 0.0], [0.0, 0.0, 32.88]], "symbols": ["Si", "Si", "Si", "Ge", "Ge", "Si", "Si", "Si", "Si", "Si", "Si", "Si", "Ge", "Si", "Ge", "Si", "Si", "Si", "Si", "Si", "Ge", "Si", "Si", "Si", "Si", "Ge", "Ge", "Si", "Si", "Ge", "Si", "Si", "Si", "Si", "Si", "Ge", "Si", "Si", "Si", "Si", "Si", "Si", "Si", "Si", "Si", "Ge", "Ge", "Si", "Ge", "Si", "Ge", "Ge", "Ge", "Ge", "Si", "Ge", "Si", "Si", "Si", "Ge", "Si", "Ge", "Ge", "Ge", "Ge", "Si", "Si", "Si", "Ge", "Ge", "Ge", "Si", "Si", "Si", "Ge", "Si", "Si", "Ge", "Si", "Si", "Ge", "Si", "Ge", "Ge", "Si", "Si", "Si", "Ge", "Ge", "Si", "Si", "Si", "Si", "Si", "Ge", "Si"], "positions_A": [[0.003, 0.004, 0.698], [1.976, 7.838, 2.015], [1.994, 1.956, 3.353], [-0.001, 1.949, 4.695], [0.003, 7.817, 6.14], [1.963, 0.026, 7.505], [1.964, 1.958, 8.845], [0.012, 1.955, 10.193], [0.03, 3.915, 0.677], [1.97, 3.917, 2.022], [1.969, 5.881, 3.369], [0.034, 5.886, 4.73], [0.026, 3.935, 6.108], [1.988, 3.892, 7.482], [1.968, 5.878, 8.851], [7.82, 5.882, 10.221], [3.913, -0.002, 0.64], [5.858, 0.013, 2.0], [5.84, 1.938, 3.36], [3.917, 1.975, 4.729], [3.915, 0.008, 6.124], [5.873, 7.833, 7.523], [5.874, 1.937, 8.872], [3.908, 1.95, 10.203], [3.886, 3.921, 0.63], [5.864, 3.904, 1.994], [5.866, 5.9, 3.406], [3.883, 5.861, 4.761], [3.894, 3.91, 6.094], [5.847, 3.922, 7.502], [5.871, 5.9, 8.88], [3.937, 5.887, 10.231], [0.006, 0.009, 11.56], [1.959, 7.831, 12.915], [1.981, 1.966, 14.231], [0.013, 1.978, 15.616], [0.024, 3.911, 11.53], [1.961, 3.922, 12.892], [1.956, 5.869, 14.261], [0.026, 5.857, 15.636], [3.913, 0.005, 11.568], [5.878, 0.028, 12.895], [5.857, 1.939, 14.27], [3.906, 1.978, 15.6], [3.895, 3.914, 11.53], [5.877, 3.887, 12.882], [5.882, 5.897, 14.275], [3.894, 5.858, 15.619], [0.012, 7.812, 17.028], [1.973, 7.815, 18.399], [1.984, 1.978, 19.722], [7.799, 1.992, 21.103], [7.835, -0.0, 22.513], [1.977, 0.032, 23.925], [1.99, 1.979, 25.308], [0.031, 1.993, 26.69], [0.005, 3.939, 17.002], [1.972, 3.94, 18.325], [1.991, 5.858, 19.712], [0.032, 5.845, 21.102], [-0.002, 3.918, 22.509], [1.975, 3.886, 23.862], [1.989, 5.859, 25.307], [7.802, 5.843, 26.689], [3.906, 0.002, 16.984], [5.864, 0.018, 18.375], [5.851, 1.976, 19.695], [3.952, 1.991, 21.093], [3.92, 0.002, 22.452], [5.859, 7.805, 23.926], [5.847, 1.978, 25.307], [3.891, 1.993, 26.689], [3.913, 3.915, 16.962], [5.865, 3.901, 18.314], [5.846, 5.861, 19.715], [3.89, 5.846, 21.101], [3.92, 3.916, 22.453], [5.862, 3.949, 23.864], [5.845, 5.857, 25.306], [3.947, 5.843, 26.688], [-0.004, 7.836, 28.101], [1.976, 7.805, 29.442], [1.99, 1.959, 30.776], [7.821, 1.958, 32.181], [-0.001, 3.918, 28.11], [1.972, 3.95, 29.418], [1.987, 5.877, 30.793], [0.029, 5.88, 32.189], [3.921, -0.001, 28.042], [5.859, 0.031, 29.458], [5.845, 1.967, 30.806], [3.929, 1.961, 32.184], [3.919, 3.919, 28.058], [5.863, 3.887, 29.422], [5.848, 5.87, 30.793], [3.89, 5.877, 32.18]]}, "run_times": ["r²SCAN+rVV10 relaxation of a strained layer in VASP, 2 runs (32 atoms): 778 to 937 s each on 16 vCPUs (AMD EPYC).", "r²SCAN and HSE06 levels of a strained layer in VASP, 2 runs (32 atoms): 923 to 1,236 s each on 16 vCPUs (AMD EPYC).", "r²SCAN levels of a strained layer, without and with spin–orbit coupling, in VASP, 2 runs (32 atoms): 315 to 814 s each on 16 vCPUs (AMD EPYC).", "r²SCAN relaxation of the superlattice in VASP (96 atoms): 617 s on 60 vCPUs (AMD EPYC)."]}